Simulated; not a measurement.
{"material": "amorphous Si₇₆Y₁₄Al₁₀ oxide", "family": "silicate, aluminate and oxynitride glasses", "design": {"Al": 10, "Mg": 0, "Sr": 0, "La": 0, "Y": 14, "Sc": 0, "Ta": 0, "Ti": 0, "nitrogen": 0}, "nominal_atomic_percent": {"Si": 26.39, "Y": 4.86, "Al": 3.47, "O": 65.28}, "method": "A learned potential (a NEP fitted to r²SCAN) cooled 16 melts of about 400 atoms from 3988 K at 7 K/ps in LAMMPS. Anions were kept from pairing in the melts, and any percentage of N in the name is of the anions. The densities and neighbours are the potential's, at 300 K, over the 16 that stayed amorphous. The mean coordination counts the anions around a cation, which lie within 2.4 Å of Al, 2.1 Å of Si and 3 Å of Y. The neighbours are counted in the same way. The rest are means over small cells, which the potential quenched faster. r²SCAN in the DFT code relaxed the atoms without spin, in a cell whose volume the potential had set, and HSE06 was run on the result. A gap lies between a cell's highest filled and lowest empty levels at Γ, so tail and defect states count. The formation energy is from the elements' crystals and O₂ and N₂ molecules, with no correction. The quench is many orders of magnitude faster than any real melt's, and the glass has no hydrogen or pores, so a deposited film may be denser or lighter. This composition may crystallise or unmix when it is really melted.", "check_against_measurements": {"summary": "This method's density was compared with 56 measurements on bulk silicate, aluminate and oxynitride glasses, of which 23 were new after the potential's last refit. It was 4% low on average and 11% low at worst, in the only glass with Ta, and a change between two glasses was off by 3.7% (root mean square). Only one glass had Ti, and every one with nitrogen also had Mg, Sr, Sc, Y or La. The number density is the same quantity over the known mean mass, so it has the same errors. No deposited film was compared, and nor was any gap, formation energy or coordination number.", "properties": {"density": {"bar": "met", "least_change_taken_as_resolved": "8%"}, "number density": {"bar": "met", "least_change_taken_as_resolved": "8%"}}}, "density_g_per_cm3": {"mean": 2.622, "standard_error": 0.008}, "atoms_per_nm3": {"mean": 68.279, "standard_error": 0.22}, "mean_coordination": {"mean": 4.296, "standard_error": 0.005}, "formation_energy_ev_per_atom": {"mean": -3.038, "standard_error": 0.008}, "r2scan_gap_ev": {"mean": 4.948, "standard_error": 0.071}, "hse06_gap_ev": {"mean": 6.049, "standard_error": 0.072}, "each_glass_density_g_per_cm3": [2.613, 2.618, 2.673, 2.654, 2.634, 2.671, 2.615, 2.601, 2.59, 2.647, 2.577, 2.64, 2.62, 2.639, 2.567, 2.588], "neighbours": {"Al": {"O": {"number": 4.081, "distance_angstrom": 1.776}}, "Si": {"O": {"number": 4.001, "distance_angstrom": 1.627}}, "Y": {"O": {"number": 6.045, "distance_angstrom": 2.363}}}, "small_cells": {"asked": 6, "relaxed": 6, "with_hse06": 6, "whose_relaxation_ended_early": 0, "with_crystalline_order": 0}, "run_times": ["a learned potential's quench at 7 K/ps in LAMMPS, 4 melts to a run, 4 runs (398 to 400 atoms): 3,426 to 4,750 s each on 4 vCPUs (AMD EPYC).", "a learned potential's quench of 6 small cells in LAMMPS (78 atoms): 223 s on 4 vCPUs (AMD EPYC).", "r²SCAN relaxation, 6 runs (78 to 83 atoms): 23 to 88 s each on 16 vCPUs (AMD EPYC, Intel Xeon).", "r²SCAN single point, 6 runs (78 to 83 atoms): 5 to 11 s each on 16 vCPUs (AMD EPYC).", "HSE06 single point, 6 runs (78 to 83 atoms): 12 to 55 s each on 16 vCPUs (AMD EPYC, Intel Xeon)."]}